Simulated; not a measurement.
{"formula": "Cu3(TeO3)2Br2", "space_group": "C2/m", "property": "refractive index and optical absorption", "method": {"name": "r²SCAN+rVV10 by independent particles, moved to HSE06's gap, without excitons, local fields, phonons or spin–orbit coupling", "program": "dft", "known_error": "We have no test on magnets, and in our tests on 54 other crystals with direct gaps over 1.2 eV, it missed the refractive index measured below the gap by 3% on average."}, "notes": ["The onsets share the error of HSE06's gap. In our tests on nine magnetic oxides of copper, HSE06's gap was always wider than the measured one, by 1.4 eV on average.", "The remaining notes are on the crystal's structure and ground state.", "r²SCAN binds monovalent Cu in oxides too weakly against divalent Cu and the metal, by about 0.1 eV for each Cu atom in our test against measurement. So it makes Cu₂O unstable against CuO and Cu, though the real one is stable. r²SCAN binds monovalent Cu in halides too weakly against divalent Cu and the metal, by 0.3 to 0.5 eV for each Cu atom in our tests against measurement. So it makes the real CuCl, CuBr and CuI unstable, and halides with less Cu too stable.", "Without a U, the gap in r²SCAN+rVV10 of a compound with moments on an open d shell can be several times too narrow.", "r²SCAN+rVV10 can choose the wrong magnetic order, or give one to a crystal that really has none."], "caution": "Some of these results are doubtful; see the notes after them.", "structure": {"cell": {"a": 9.304, "b": 6.239, "c": 8.133, "beta": 107.83}, "sites": [["Cu", "2a", 0, 0, 0], ["Cu", "4i", 0.4119, 0, 0.1358], ["Te", "4i", 0.1621, 0, 0.7361], ["Br", "4i", 0.2899, 0, 0.3623], ["O", "4i", 0.3611, 0, 0.8715], ["O", "8j", 0.0836, 0.1961, 0.869]], "relaxed_in": "r²SCAN+rVV10", "starting_structure": "a measured one from the Crystallography Open Database"}, "values": {"refractive_index_at_long_wavelengths": 2.09, "electronic_permittivity": 4.39, "refractive_index_at_589_nm": 2.19, "refractive_index_at_589_nm_by_polarisation": {"at 50° from a": 1.92, "at 32° from c": 2.27, "along b": 2.35}, "birefringence_at_long_wavelengths": 0.352, "birefringence_at_589_nm": 0.433, "abbe_number": 14, "onset_of_direct_absorption_at_1_per_μm_eV": 3.39, "onset_above_band_gap_eV": 0.34, "onset_of_direct_absorption_at_10_per_μm_eV": 3.43, "direct_absorption_at_589_nm_per_μm": 0, "efficiency_of_an_ideal_solar_cell_0.5_μm_thick_by_direct_absorption_percent": 1.7}, "ground_state": {"method": "r²SCAN+rVV10", "program": "dft", "energy_above_hull_meV_per_atom": 6, "magnetic_order": "antiferromagnetic"}, "notes_on_the_results": {"notes": ["Every transition is moved up by 2.25 eV, which makes the least direct gap 3.29 eV, as in HSE06. The band gap in HSE06 is 3.05 eV, and without phonons nothing is absorbed between the two.", "The transition across r²SCAN+rVV10's least direct gap is forbidden or nearly so: its Kane energy 2|p|²/m is under 0.01 eV. The first transition at that point whose mean Kane energy is 1 eV or more lies 2.71 eV higher.", "Some polarisation reaches 1 per μm at 3.36 eV, and at 3.49 eV all of them do, a spread of 0.14 eV. The first polarisation lies along b and the last at 11° from a, 90° apart.", "Up to 10 eV, the mean ε₂, smoothed, has peaks of 3.3 at 3.9 eV and 5.8 at 6.4 eV.", "Sunlight (AM1.5G) offers 1.6 mA/cm² above the band gap of 3.05 eV, of which a film 500 nm thick on a mirror, with no reflection at its front, absorbs 0.7 by direct transitions. With only the radiative loss of a perfect absorber with that gap, a film's efficiency would be 1.7%. That is as uncertain as the absorption near the edge.", "The shift exceeds the gap that it corrects, so the strength of the absorption near the edge is uncertain. Where that absorption is strong, the index is uncertain too, even at long wavelengths. In a magnet one shift for all transitions is crude, and those within an ion's own shell, which colour many such crystals, are missing. Local fields would lower the index and the absorption most for light polarised perpendicular to its layers. In our tests on four layered semiconductors, that index less the one within the layers was 0.2 to 0.6 too high, so a large birefringence may be half the real one, and a small one many times too small or of the wrong sign. If p, d or f levels of Te form a band edge, spin–orbit coupling mixes them, which can brighten a weak or forbidden transition, though not one that parity forbids, and can shrink the spread between polarisations."]}, "run_times": {"this_property": ["HSE06 single point with band energies (26 atoms, 18 k-points, bands at 9 k-points, spin-polarised): 1.8 min on 16 vCPUs (AMD EPYC).", "r²SCAN+rVV10 single point with independent-particle optics, 2 runs (26 atoms, 90 k-points, spin-polarised): 93 s (1 k-point for the optics, 35 empty bands) and 25 min (90 empty bands) on 16 vCPUs (AMD EPYC).", "Together these used 7.7 vCPU-hours."]}}